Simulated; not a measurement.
{"formula": "Hf2Ru3Sn", "space_group": "P4/mmm", "property": "electric field gradients and quadrupole couplings", "method": {"name": "r²SCAN", "program": "dft", "known_error": "In our tests on 74 crystals, 83 quadrupole couplings of various elements lay typically 10% from the measured ones, and within 25% four times in five, though small ones can be far off."}, "notes": ["The gradients are for atoms at rest. Vzz is the tensor's principal value of largest size. A coupling is the size of eQVzz/h, for the isotope's tabulated quadrupole moment Q (Stone, IAEA, INDC(NDS)-0833, 2021). A site's number counts its element's sites in the structure's order.", "Spin–orbit coupling is left out, which can move the gradients at and beside Hf and Sn. In our tests it moved some heavy elements' by next to nothing, and Bi's in Bi₂Se₃ by over half."], "caution": "Some of these results are doubtful; see the notes after them.", "values": {"sites": {"Hf": {"Vzz_1e21_V_per_m2": 5.49, "asymmetry": 0.0, "Vzz_axis": "along c", "isotope": "177Hf", "quadrupole_coupling_size_MHz": 448, "highest_NQR_line_MHz": 95.9}, "Ru1": {"Vzz_1e21_V_per_m2": 0.33, "asymmetry": 0.0, "isotope": "101Ru", "quadrupole_coupling_size_MHz": 3.69, "highest_NQR_line_MHz": 1.11}, "Ru2": {"Vzz_1e21_V_per_m2": -5.81, "asymmetry": 0.0, "isotope": "101Ru", "quadrupole_coupling_size_MHz": 64.6, "highest_NQR_line_MHz": 19.4}, "Sn": {"Vzz_1e21_V_per_m2": -8.38, "asymmetry": 0.0}}}, "structure": {"cell": {"a": 3.242, "c": 9.534}, "sites": [["Hf", "2g", 0, 0, 0.1696], ["Ru", "1c", 0.5, 0.5, 0], ["Ru", "2h", 0.5, 0.5, 0.3341], ["Sn", "1b", 0, 0, 0.5]], "relaxed_in": "r²SCAN", "starting_structure": "a calculated one from the Alexandria database"}, "ground_state": {"method": "r²SCAN", "program": "dft", "energy_above_hull_meV_per_atom": 92, "magnetic_order": "none"}, "notes_on_the_results": {"notes": ["At Ru1, Ru2 and Sn, a coarser mesh of k-points may change the gradient by up to a quarter, or by 0.04 × 10²¹ V/m² where it is small."]}, "run_times": {"this_property": ["r²SCAN single point with electric field gradients (6 atoms, 3,888 k-points): 22 s on 16 vCPUs (Intel Xeon).", "r²SCAN single point with electric field gradients (6 atoms, 1,960 k-points): 18 s on 4 vCPUs (AMD EPYC).", "Together these used 7.1 vCPU-minutes."]}}